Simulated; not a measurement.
{"formula": "GaSnO(BO3)", "space_group": "Pnma", "property": "electronic permittivity and Born charges", "method": {"name": "HSE06 perturbation theory, with the ions held, on the structure from r²SCAN", "program": "dft", "known_error": "In our tests of HSE06 on 19 crystals without moments, the electronic permittivity was typically 2% from the measured one, and at worst 35% too low."}, "notes": ["The indices and the reflectance, at normal incidence, hold well below the gap and above the vibrations, and the polarisability is by Clausius and Mossotti's relation. A single permittivity is a mean over directions, and the single index and the reflectance follow from the mean electronic permittivity. The principal indices are listed lowest first, and the birefringence is their spread.", "Tensors have x along a and y in the plane of a and b, and a Born tensor is that of the atom at its site's listed position, with a row for each direction of the field. An element's sites are numbered in the structure's order.", "The structure's stability wasn't tested in HSE06.", "The values leave out spin–orbit coupling.", "The remaining notes are on the crystal's structure and ground state.", "The gap in r²SCAN is typically 20 to 30% too narrow, by our tests."], "caution": "Some of these results are doubtful; see the notes after them.", "values": {"electronic_permittivity": 3.98, "refractive_index": 2.0, "principal_refractive_indices": [1.94, 1.969, 2.075], "birefringence": 0.136, "reflectance_below_the_gap": 0.11, "electronic_polarisability_Å3_per_formula_unit": 10.1, "electronic_permittivity_tensor": [[3.76, 0, 0], [0, 4.31, 0], [0, 0, 3.88]], "born_charges_e": [{"site": "Ga", "mean": 3.34, "tensor": [[3.06, 0.13, -0.11], [0.06, 3.38, 0.11], [-0.03, -0.04, 3.59]]}, {"site": "Sn", "mean": 3.01, "tensor": [[3.4, 0, 0.48], [0, 2.83, 0], [0.28, 0, 2.81]]}, {"site": "B", "mean": 2.37, "tensor": [[1.74, 0, -1.14], [0, 3.39, 0], [-0.7, 0, 1.97]]}, {"site": "O1", "mean": -2.0, "tensor": [[-2.17, 0, 1.03], [0, -1.84, 0], [0.79, 0, -2.0]]}, {"site": "O2", "mean": -2.32, "tensor": [[-2.95, 0, 0.57], [0, -1.74, 0], [0.27, 0, -2.26]]}, {"site": "O3", "mean": -2.2, "tensor": [[-1.54, -0.59, -0.37], [-0.77, -3.02, 0.31], [-0.16, 0.1, -2.05]]}]}, "structure": {"cell": {"a": 7.317, "b": 5.842, "c": 7.918}, "sites": [["Ga", "4a", 0, 0, 0], ["Sn", "4c", 0.0953, 0.25, 0.3589], ["B", "4c", 0.278, 0.25, 0.7699], ["O", "4c", 0.1655, 0.25, 0.908], ["O", "4c", 0.4018, 0.25, 0.3738], ["O", "8d", 0.1637, 0.5456, 0.2001]], "relaxed_in": "r²SCAN", "starting_structure": "a guess, made by putting other elements into another crystal's structure, and relaxing or resizing it with learned potentials"}, "ground_state": {"method": "r²SCAN", "program": "dft", "energy_above_hull_meV_per_atom": 0, "magnetic_order": "none"}, "notes_on_the_results": {"notes": ["Those differ slightly, which adds to the error of any difference between the runs, and can by itself fail a check.", "The field's k-mesh was a little too coarse. So HSE06's response is corrected by two thirds of the change that r²SCAN shows from that mesh to a converged one, since HSE06's electronic permittivity changed by about that share in our tests. Uncorrected, the mean electronic permittivity is 3.92."]}, "run_times": {"this_property": ["HSE06 single point (28 atoms, 8 k-points): 13 s on 16 vCPUs (AMD EPYC).", "HSE06 DFPT permittivity and Born charges with their ground state (28 atoms, 8 k-points): 8.1 min on 16 vCPUs (AMD EPYC).", "r²SCAN DFPT permittivity and Born charges with their ground state (28 atoms, 8 k-points): 61 s on 16 vCPUs (AMD EPYC).", "r²SCAN DFPT permittivity and Born charges with their ground state (28 atoms, 36 k-points, further k-points of its own for the field's response): 17 s on 16 vCPUs (AMD EPYC).", "Together these used 2.6 vCPU-hours."]}}